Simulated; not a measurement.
{"formula": "SrTiO3", "space_group": "Pm-3m", "property": "a dopant's or impurity's charge states, levels and formation energy", "of": {"defect": "Sc on Sr's site"}, "series": ["Guests on Sr's site in SrTiO3 (Pm-3m)", "Sc on Sr's site in different crystals"], "results": {"r²SCAN": {"method": {"name": "r²SCAN supercell at one k-point, searched from several starting structures in PBEsol, corrected for its size, and set against HSE06's band edges, with the energies of the states that are stable or nearly so from a larger supercell of 130 atoms", "program": "VASP 6.6.1 for the supercells and the alignment of the band edges, and our DFT code for the host's permittivities, gap in HSE06 and competing phases, with our own scripts for the search, the relaxations and the size correction", "known_error": "As it's run here, 16 levels of single donors were 0.12 eV from measured ones on average, or 39% of their mean depth. It gave no value for 4 more, which may be the harder ones. The tests of the method as it's run here weren't blind: the calculation, and our rules for which values count, were refined after results on those cases had been seen, though nothing was fitted to them. With earlier builds and no larger supercell, a blind test missed our pass mark on 20 donors, whose depths were 0.15 eV from measured ones on average (75% of the mean depth). Formation energies were checked only for 8 interstitial 3d metals in Si, and were 0.43 eV (16%) from measured ones on average, and mostly too low.", "formation_energies": "They are VASP's, all lowered by 0.07 eV, which is our DFT code's difference from it on single points at a charge of +1, each with its own elements. That is because VASP's PAW files here are lighter."}, "values": {"host_band_gap_in_HSE06_eV": 3.33, "stable_charges": [1, 0], "further_charges_may_be_stable": true, "transition_levels": [{"charges": "+1/0", "rests_on": "a hydrogen-like model with r²SCAN's band mass", "above_valence_band_eV": 3.33, "below_conduction_band_eV": 0.0, "kind": "shallow donor"}], "formation_energy_with_fermi_level_at_valence_band_top_eV": {"+1": -2.16, "0": 1.17}, "formation_energy_with_fermi_level_in_mid_gap_eV": -0.49, "growth_for_these_energies": {"favours_the_defect": "most", "chemical_potentials_from_elements_at_0_K_eV": {"Sc": -3.19, "Sr": -2.83}, "in_equilibrium_with": ["solid Sr₂Ti₁₃O₂₂ (structure by analogy)", "solid SrTi₁₁O₂₀ from the Materials Project", "solid Sc₂O₃ from the Materials Project"]}}, "bader_charges": {"method": "Bader's partition of r²SCAN's density in our DFT code, on VASP's structures and spins, in units of e. They are usually much smaller than formal charges.", "by_the_cell's_charge": {"+1": {"guest": 2.1, "atom_that_it_replaces": 1.63, "nearest_neighbours": [{"element": "O", "count": 6, "mean_charge": -1.32, "in_the_perfect_crystal": -1.32}]}}}, "second_code": {"method": "Our DFT code repeated the stable states in r²SCAN as single points on VASP's structures and spins, with its own PAW files and its own energies of the elements. It then searched each for a lower electronic state, with the spin free and the atoms held. The structures, the band edges, any change in a larger supercell and any hydrogen-like estimate are taken from the first calculation, so those aren't checked.", "formation_energy_from_the_elements_in_mid_gap": {"VASP_eV": -0.78, "dft_eV": -0.85, "difference_as_percent": -8.8}, "search_by_charge": {"+1": "It found no state more than 0.05 eV lower."}}}, "HSE06": {"method": {"name": "HSE06 supercell at one k-point, with the atoms relaxed from where r²SCAN left them after a search in PBEsol, and corrected for its size, with r²SCAN's changes of energy in a larger supercell of 130 atoms", "program": "Our DFT code, after the semilocal runs in VASP 6.6.1, with our own scripts for the search, the relaxations and the size correction", "known_error": "As it's run here, 19 levels of single donors were 0.10 eV from measured ones on average, or 32% of their mean depth. It gave no value for 1 more, which may be the harder ones. The tests of the method as it's run here weren't blind: the calculation, and our rules for which values count, were refined after results on those cases had been seen, though nothing was fitted to them. With an earlier build of VASP, no larger supercell and the atoms held, a blind test missed our pass mark on 20 donors, whose depths were 0.13 eV from measured ones on average (59% of the mean depth)."}, "values": {"host_band_gap_eV": 3.33, "stable_charges": [1, 0], "further_charges_may_be_stable": true, "transition_levels": [{"charges": "+1/0", "rests_on": "a hydrogen-like model with r²SCAN's band mass", "above_valence_band_eV": 3.33, "below_conduction_band_eV": 0.0, "kind": "shallow donor"}]}}, "DD-RSH-CAM": {"method": {"name": "DD-RSH-CAM supercell at one k-point, with the atoms relaxed from where r²SCAN left them after a search in PBEsol, and corrected for its size, with r²SCAN's changes of energy in a larger supercell of 130 atoms", "program": "Our DFT code, after the semilocal runs in VASP 6.6.1, with our own scripts for the search, the relaxations and the size correction", "known_error": "As it's run here, 20 levels of single donors were 0.15 eV from measured ones on average, or 50% of their mean depth, and mostly too deep. The tests of the method as it's run here weren't blind: the calculation, and our rules for which values count, were refined after results on those cases had been seen, though nothing was fitted to them. With an earlier build of VASP, no larger supercell and the atoms held, a blind test missed our pass mark on 17 donors, whose depths were 0.19 eV from measured ones on average (79% of the mean depth)."}, "values": {"host_band_gap_eV": 4.27, "stable_charges": [1, 0], "further_charges_may_be_stable": true, "transition_levels": [{"charges": "+1/0", "above_valence_band_eV": 3.88, "below_conduction_band_eV": 0.39}], "capture_of_a_carrier": {"charge_before": 0, "captures": "hole", "zero_phonon_line_eV": 3.88, "relaxation_energy_eV": 0.97, "mean_phonon_energy_meV": 92, "huang_rhys_factor": 10.5, "classical_barrier_to_nonradiative_capture_eV": 2.2, "emission_peak_if_radiative_eV": 2.91, "emission_width_at_300_K_eV": 0.72}}}}, "agreement": "The functionals r²SCAN, HSE06 and DD-RSH-CAM agree that this defect can turn positive (a donor level), and that it is stable at a charge of +1 and 0. A level counts here however deep it is, and needn't dope the crystal. Further charges may be stable in each. The one level that can be compared is (+1/0): r²SCAN, HSE06 and DD-RSH-CAM put it 100%, 100% and 91% of the way up their gaps, and differ by 9% of the gap. In r²SCAN and HSE06 it is taken as shallow, with a hydrogen-like model's depth. These results aren't independent: the hybrids start from r²SCAN's structures and spins, or from each other's, and try no other charge, and r²SCAN takes HSE06's band edges.", "formation_energy_from_the_elements_in_mid_gap": {"about": "The guest comes from its element at 0 K, and any atom that it replaces returns to its own, so no compound limits their chemical potentials. The Fermi level is in the middle of HSE06's gap, and each method has its own lowest charge there. The elements have r²SCAN's structures and magnetic orders in each method, but for weak moments and moves worth under 0.05 eV, and any change that r²SCAN found in a larger supercell is added in each. Unless it's noted otherwise, the r²SCAN and rev-vdW-DF2 values are VASP's, shifted by our DFT code's difference from it on single points in r²SCAN. The HSE06 value comes from the same code and supercells as its levels, with no dispersion forces. The rev-vdW-DF2 value comes from single points in VASP on r²SCAN's structures and spins, at each charge within 0.5 eV of the lowest in r²SCAN. HSE06's and rev-vdW-DF2's formation energies haven't been checked against measurements. HSE06's value rests on elemental Sc, and a hybrid is poorly suited to a metal with partly filled d bands.", "r²SCAN": {"program": "VASP, shifted towards our DFT code", "charge": 1, "energy_eV": -0.85}, "HSE06": {"program": "our DFT code", "charge": 1, "energy_eV": -1.2, "by_charge_with_fermi_level_at_valence_band_top_eV": {"+1": -2.87}}, "rev-vdW-DF2": {"program": "VASP, shifted towards our DFT code", "charge": 1, "energy_eV": -0.69}, "agreement": {"on_the_sign": "they agree", "spread_eV": 0.51, "spread_as_percent_of_the_mean_size": 56}}, "explaining_quantities": {"about": "These are for the first supercell, and the charges that came out stable, except those whose energy is only an estimate. Each functional relaxes from the last one's structure, and stops once it's predicted to gain under 8 meV more (16 in r²SCAN, after its first step), so distances may be a few hundredths of an Å off its own minimum, or still the last one's. One k-point can split bonds that should be equal, by as much as 6% for a soft centre in a narrow gap, and so a splitting of that size doesn't show a real distortion. A guest's move off its site may be false too. Orbitals are Kohn–Sham ones at the supercell's one k-point, which misses the band edges, and count from that functional's own valence-band top with no correction for the cell's charge, so they aren't transition levels. The nearest atoms needn't all be bonded.", "host_band_edges_on_r²SCAN's_structure_with_the_mean_potentials_aligned": {"r²SCAN": {"valence_band_top_eV": 0.0, "conduction_band_bottom_eV": 2.24}, "HSE06": {"valence_band_top_eV": -0.7, "conduction_band_bottom_eV": 2.63}}, "r²SCAN": {"moments_and_shares": "within VASP's atomic spheres", "nearest_atoms_of_the_replaced_atom_Å": {"O": [2.76, 2.76, 2.76, 2.76, 2.76, 2.76, 2.76, 2.76, 2.76, 2.76, 2.76, 2.76]}, "by_charge": {"+1": {"nearest_atoms_Å": {"O": [2.09, 2.2, 2.2, 2.2, 2.26, 2.33, 3.22, 3.26], "Ti": [2.96, 2.98, 3.22, 3.22]}, "guest_off_its_site_Å": 0.74, "largest_move_of_a_host_atom_Å": 0.46, "the_cell's_moment_μB": 0, "highest_filled_orbital": {"eV": -0.35, "percent_on_the_guest": 0}, "lowest_empty_orbital": {"eV": 2.65, "percent_on_the_guest": 1}}}}, "HSE06": {"moments_and_shares": "Hirshfeld's and Voronoi's, in our DFT code", "nearest_atoms_of_the_replaced_atom_Å": {"O": [2.76, 2.76, 2.76, 2.76, 2.76, 2.76, 2.76, 2.76, 2.76, 2.76, 2.76, 2.76]}, "by_charge": {"+1": {"nearest_atoms_Å": {"O": [2.04, 2.17, 2.18, 2.2, 2.29, 2.35, 3.22, 3.25], "Ti": [2.96, 2.97, 3.21, 3.22]}, "guest_off_its_site_Å": 0.78, "largest_move_of_a_host_atom_Å": 0.45, "the_cell's_moment_μB": 0, "highest_filled_orbital": {"eV": -0.37, "percent_on_the_guest": 0}, "lowest_empty_orbital": {"eV": 3.87, "percent_on_the_guest": 0}}}}, "DD-RSH-CAM": {"moments_and_shares": "Hirshfeld's and Voronoi's, in our DFT code", "nearest_atoms_of_the_replaced_atom_Å": {"O": [2.76, 2.76, 2.76, 2.76, 2.76, 2.76, 2.76, 2.76, 2.76, 2.76, 2.76, 2.76]}, "by_charge": {"+1": {"nearest_atoms_Å": {"O": [2.02, 2.14, 2.15, 2.2, 2.31, 2.38, 3.2, 3.24], "Ti": [2.94, 2.97, 3.2, 3.21]}, "guest_off_its_site_Å": 0.8, "largest_move_of_a_host_atom_Å": 0.43, "the_cell's_moment_μB": 0, "highest_filled_orbital": {"eV": -0.35, "percent_on_the_guest": 0}, "lowest_empty_orbital": {"eV": 4.81, "percent_on_the_guest": 0}}, "0": {"nearest_atoms_Å": {"O": [2.04, 2.15, 2.16, 2.19, 2.26, 2.34, 3.26, 3.26], "Ti": [2.92, 2.93, 3.21, 3.24]}, "guest_off_its_site_Å": 0.81, "largest_move_of_a_host_atom_Å": 0.45, "the_cell's_moment_μB": 1, "moment_on_the_guest_μB": 0.0, "highest_filled_orbital": {"eV": 2.34, "percent_on_the_guest": 0}, "lowest_empty_orbital": {"eV": 4.97, "percent_on_the_guest": 1}}}}}, "structure": {"host": {"relaxed_in": "r²SCAN", "relaxed_by": "our DFT code", "cell": {"a": 3.907}, "sites": [["Sr", "1a", 0, 0, 0], ["Ti", "1b", 0.5, 0.5, 0.5], ["O", "3c", 0, 0.5, 0.5]], "starting_structure": "a measured one from the Crystallography Open Database"}, "defect_in_r²SCAN": {"supercell_vectors_Å": [[3.907, 7.813, 3.907], [3.907, 3.907, -7.813], [-3.907, 7.813, -3.907]], "the_16_nearest_atoms_from_the_guest_by_charge_Å": {"+1": [["O", -1.41, 0.02, -1.54], ["O", -0.86, 0.01, 2.02], ["O", -1.11, 1.88, 0.26], ["O", -1.16, -1.86, 0.27], ["O", 0.74, -1.54, -1.48], ["O", 0.74, 1.58, -1.54], ["Ti", -1.3, -2.01, -1.74], ["Ti", -1.3, 2.03, -1.74], ["O", 0.77, -2.16, 2.26], ["Ti", -1.27, 1.97, 2.21], ["Ti", -1.27, -1.95, 2.23], ["O", 0.78, 2.2, 2.28], ["Sr", -3.34, 0.02, 0.26], ["O", 2.76, 1.98, 0.29], ["O", 2.55, 0.01, 2.27], ["O", 2.8, -1.96, 0.29]]}}}, "notes": {"on all the methods": ["The perfect crystal gains by a distortion that a defect or a carrier set off in another calculation, so it is probably unstable at 0 K. These numbers count from the undistorted form, and a state whose cell has taken up that distortion comes out too low.", "Charges from +1 to −1 were calculated, in a supercell of 60 atoms whose images lie 9.6 Å apart. There, at one mean-value k-point, away from Γ, VASP relaxed 23 defect structures with PBEsol, and then, with r²SCAN, the best at each charge that the defect held. A relaxation stops, often at its first step in the second functional, once it is predicted to gain under 4 meV more in the first or 8 meV in the second (16 after its first step), and that gain is counted. One that runs out of steps may have up to 50 meV left. The size correction (after Kumagai and Oba) uses a static permittivity taken as over 200. In our DFT code's perturbation theory with r²SCAN a polar vibration is imaginary, at 91i cm⁻¹, so the crystal has no static permittivity of its own, and that vibration is taken as real and very soft. Of the structures in PBEsol, 12 began from random distortions, at a charge of +1. Where PBEsol left other forms near the best there, the lowest few were relaxed in r²SCAN too. That stage found no clearly lower state that is counted.", "Only the nearest neighbours are listed, so longer bonds may be left out.", "Every value leaves out spin–orbit coupling, which in r²SCAN narrows the host's gap by 0.02 eV (1%).", "The host was relaxed with its symmetry kept. On a coarser k-mesh that both codes took, VASP's gap with the supercell's PAW files differs from our DFT code's in HSE06 by −0.077 eV (−2.3%), and in DD-RSH-CAM by −0.089 eV (−2.1%). The conduction-band bottom is set by our DFT code's gap, so depths below it from VASP's cells would change by as much against VASP's own.", "DD-RSH-CAM's share of exact exchange comes from the electronic permittivity in r²SCAN, and wasn't made self-consistent. Fitted to the screening in the random-phase approximation on r²SCAN's bands, its inverse range is 1.43 Å⁻¹.", "The search can still miss a lower structure. In 91 settled defects of a random sample, twelve further random starting structures at each charge that they held lowered the least energy at some Fermi level by over 0.1 eV in 11, in r²SCAN's first supercell. The median of those falls was 0.4 eV (17% of the gap), and the largest 1.9 eV. Counting unstable charges too, 27 of 424 states fell by over 0.1 eV. This record's values include no such further random structures.", "To scale any error here, 0.1 eV is 3% of this crystal's gap in HSE06. The tests and other runs of ours that the methods' notes cite mostly used earlier builds of the programs."], "on r²SCAN": ["Aligned by the mean electrostatic potential, HSE06's valence-band top lies 0.70 eV below r²SCAN's, and its conduction-band bottom 0.39 eV above r²SCAN's, whose gap is 2.24 eV with the supercell's settings. Unless it is said below, a deep level stays put while those edges move, so its depth changes by that edge's shift.", "With r²SCAN, VASP also relaxed the states that are stable or nearly so in a larger supercell, of 130 atoms whose images lie 12.4 Å apart, and corrected them likewise. That changed their energies by −0.04 eV at +1. The results include those changes, while the structures are the first cell's. Any other charge takes the change of the nearest one that was repeated. Counting from the valence-band top, the first cell alone gave (+1/0) shallow, under 0.01 eV from the conduction-band bottom by a hydrogen-like model.", "The level (+1/0) is shallow: no deeper state of its electron was found by a search that began in PBEsol, and a hydrogen-like model with a calculated band mass of 0.89 free-electron masses binds it by under 0.01 eV.", "At a charge of +1, it has 6 O at 2.09 to 2.33 Å, where Sr had 12 O at 2.76 Å (of which 6 O are now 3.22 to 3.44 Å away), and lies 0.7 Å off the site.", "Where Sc has a partly filled d or f shell, its levels are less sure, since r²SCAN misplaces such a shell. At a charge of −1 the extra electrons spread widely from each of the search's usual starting structures that settled in PBEsol, whose conduction band lies too low. So three distorted starting structures were relaxed again at a k-point where that band lies 0.10 eV higher. None gave a settled structure with those electrons localised in the gap. A DX centre isn't ruled out.", "O₂ is taken as no richer than at 1000 K and 1 bar, and all else is at 0 K. With the Fermi level less than 2.16 eV above the valence-band top its energy is below zero, so it would form until it had pushed the Fermi level back.", "In such a compound of Ti, HSE06's gap may be too wide as well as too narrow, and the levels' depths err with it. The edges' error also passes into the formation energies of charged states, and of those with a shallow or localised carrier.", "The chemical potentials rest on energies at 0 K in r²SCAN, by our DFT code, of the elements, the host and any competing phases, each relaxed within its symmetry and searched for lower magnetic states in small cells. Those phases were picked from lists of known and predicted crystals by earlier calculations and learned potentials' estimates, so one may have been missed. Unmeasured cells that seem to be only the host with a little of the guest weren't counted.", "The potentials depend on a compound of which our lists have no measured structure. If it isn't really so stable, the defect would usually cost less."], "on HSE06": ["Our DFT code then relaxed the perfect cell and two of the defect's structures in HSE06, on the same lattice. The perfect cell's atoms hardly moved. The valence-band top is the perfect cell's highest level, moved by HSE06's step from its k-point to the true top, and the gap of 3.3 eV is HSE06's by our DFT code.", "At each structure's end our DFT code searched for a lower electronic state, with the net spin free. The atoms were held in that search, so it can miss a state that is lower only once they have moved. For the states that count it found none more than 0.03 eV lower.", "With r²SCAN, VASP also relaxed the states that are stable or nearly so in a larger supercell, of 130 atoms whose images lie 12.4 Å apart, and corrected them likewise. That changed their energies by −0.04 eV at +1. HSE06 wasn't run in that cell, and its energies at those charges are given the same changes. Any other charge takes the change of the nearest one that was repeated.", "As the Fermi level rises through the gap, the defect's charge goes from +1 to 0. (+1/0) is shallow: no deeper state of its electron was found, and a hydrogen-like model with a calculated band mass of 0.89 free-electron masses binds it by under 0.01 eV. No negative state was found to be stable in the gap.", "Counting from the valence-band top, the study from r²SCAN's energies, in the same gap, has (+1/0) shallow, under 0.01 eV from the conduction-band bottom by a hydrogen-like model.", "At a charge of +1, it has 6 O at 2.04 to 2.35 Å, where Sr had 12 O at 2.76 Å (of which 6 O are now 3.22 to 3.50 Å away), and lies 0.8 Å off the site.", "The defect's own relaxation in HSE06 gained 0.09 eV at +1 and 0.17 eV at 0.", "Where Sc has a partly filled d or f shell, its levels are less sure, since its starting structures and spins come from semilocal functionals, and a hybrid too can misplace such a shell. At a charge of −1 the extra electrons spread widely from each of the search's usual starting structures that settled in PBEsol, whose conduction band lies too low. So three distorted starting structures were relaxed again at a k-point where that band lies 0.10 eV higher. None gave a settled structure with those electrons localised in the gap. A DX centre isn't ruled out.", "A shallow level's depth isn't the hybrid's own, since the model takes the mass and permittivity that the study in r²SCAN used. In such a compound of Ti, HSE06's gap may be too wide as well as too narrow, and the levels' depths err with it."], "on DD-RSH-CAM": ["Our DFT code then relaxed the perfect cell and two of the defect's structures in DD-RSH-CAM, on the same lattice. The perfect cell's atoms hardly moved. The valence-band top is the perfect cell's highest level, moved by DD-RSH-CAM's step from its k-point to the true top, and the gap of 4.3 eV is DD-RSH-CAM's by our DFT code. DD-RSH-CAM's share of exact exchange falls from 100% at short range to 18% at long range, which is the inverse of the crystal's electronic permittivity, and is half way between at 0.3 Å. Where a band edge is made of d levels whose shell isn't full, DD-RSH-CAM's gap can be far too wide: by 1 to 3 eV in the monoxides from MnO to NiO (Liu et al., 2020, J. Phys.: Condens. Matter 32, 015502). In our tests it is 0.7 eV too wide in TiO₂, whose shell is empty, and in LiCoO₂, whose cobalt has no moment, it is 6.5 eV where HSE06 gives 4.2.", "At each structure's end our DFT code searched for a lower electronic state, with the net spin free. The atoms were held in that search, so it can miss a state that is lower only once they have moved. For the states that count it found none more than 0.03 eV lower.", "With r²SCAN, VASP also relaxed the states that are stable or nearly so in a larger supercell, of 130 atoms whose images lie 12.4 Å apart, and corrected them likewise. That changed their energies by −0.04 eV at +1. DD-RSH-CAM wasn't run in that cell, and its energies at those charges are given the same changes. Any other charge takes the change of the nearest one that was repeated.", "As the Fermi level rises through the gap, the defect's charge goes from +1 to 0. (+1/0) lies 3.88 eV above the valence-band top and 0.39 eV below the conduction-band bottom. No negative state was found to be stable in the gap.", "Counting from the valence-band top, the study from r²SCAN's energies, in HSE06's gap of 3.3 eV, has (+1/0) shallow, under 0.01 eV from the conduction-band bottom by a hydrogen-like model.", "At a charge of +1, it has 6 O at 2.02 to 2.38 Å, where Sr had 12 O at 2.76 Å (of which 6 O are now 3.20 to 3.53 Å away), and lies 0.8 Å off the site. At a charge of 0, with one unpaired electron and 80% of the atoms' spin on one Ti, it has 6 O at 2.04 to 2.34 Å, where Sr had 12 O at 2.76 Å (of which 6 O are now 3.26 to 3.53 Å away), and lies 0.8 Å off the site.", "The defect's own relaxation in DD-RSH-CAM gained 0.12 eV at +1 and 0.56 eV at 0.", "At a charge of 0 the defect can capture a hole from the valence-band top, which frees 3.88 eV. The atoms then move, by 1.3 amu^½ Å in mass-weighted distance, and give 0.97 eV to phonons, so the emission peaks at 2.91 eV. Of that relaxation, 0.33 eV is the correction for the cell's size, mostly for the ions' polarisation beyond it. The motion and its forces are only those within the cell. By the forces that set off that motion, the phonons' mean energy is 92 meV, and so the Huang–Rhys factor is 11. That makes the band 0.70 eV wide at half its height in the cold, and 0.72 eV at 300 K. The two states' parabolas cross 2.2 eV up, which is the classical barrier to capture without light. Any error in DD-RSH-CAM's gap passes into these energies. Stiff modes rule the phonons' mean energy, so the Huang–Rhys factor is a lower bound. This hybrid's light, as it's calculated here, wasn't checked against measurement.", "Where Sc has a partly filled d or f shell, its levels are less sure, since its starting structures and spins come from semilocal functionals, and a hybrid too can misplace such a shell. At a charge of −1 the extra electrons spread widely from each of the search's usual starting structures that settled in PBEsol, whose conduction band lies too low. So three distorted starting structures were relaxed again at a k-point where that band lies 0.10 eV higher. None gave a settled structure with those electrons localised in the gap. A DX centre isn't ruled out."]}, "run_times": ["HSE06 single point, with a search for lower states, in our DFT code (60 atoms): 207 s on 8 vCPUs (AMD EPYC).", "HSE06 relaxation, with a search for lower states, in our DFT code, 3 runs (60 atoms): 83 to 2,996 s each on 8 vCPUs (AMD EPYC, Intel Xeon).", "HSE06 band edges of the host in our DFT code (5 atoms): 6 s on 16 vCPUs (AMD EPYC).", "DD-RSH-CAM single point, with a search for lower states, in our DFT code, 2 runs (60 atoms): 126 to 386 s each on 8 vCPUs (AMD EPYC).", "DD-RSH-CAM relaxation, with a search for lower states, in our DFT code, 3 runs (60 atoms): 120 to 3,040 s each on 8 vCPUs (AMD EPYC, Intel Xeon).", "DD-RSH-CAM band edges of the host in our DFT code (5 atoms): 7 s on 16 vCPUs (AMD EPYC).", "HSE06 single point of a reference in our DFT code, 2 runs (1 to 2 atoms): 17 to 34 s each on 8 vCPUs (AMD EPYC).", "r²SCAN single point, with a search for lower states, in our DFT code, 2 runs (60 atoms): 39 to 43 s each on 8 vCPUs (AMD EPYC).", "r²SCAN single point of a reference in our DFT code, 2 runs (1 to 2 atoms): 3 to 11 s each on 8 vCPUs (AMD EPYC)."]}